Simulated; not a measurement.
{"material": "amorphous Al₆₂La₃₈ oxide", "family": "silicate glasses and oxynitrides", "design": {"base": "Al", "second": "La", "second_percent": 38, "third": null, "third_percent": 0, "fourth": null, "fourth_percent": 0, "nitrogen": 0}, "nominal_atomic_percent": {"Al": 24.8, "La": 15.2, "O": 60.0}, "method": "One cell of this glass, which learned potentials quenched from the melt and DFT then relaxed. One cell's values scatter about the glass's. Springs kept the hot anions from pairing. So fast a quench leaves more disorder than a real glass has, and the composition may really crystallise or unmix. VASP then calculated the cells in r²SCAN+rVV10 at one k-point, without spin. A cell counts as relaxed if no force is over 0.15 eV/Å. A learned potential proposes how the ions follow a strain or a field, and directions in which it slides are pinned. That can leave one cell's modulus a fifth too high. The moduli are Voigt's averages, an upper bound. Neighbours are counted within 1.32 times the cation's usual distance to its three nearest anions, and their means are over the cations. The mean bond length averages each kind of bond's median. The formation energy is from the elements' crystals and molecules, whose runs had their own cutoff and k-meshes, with no correction. The electrons' responses are plain r²SCAN's. The spectrum is of independent electrons on a finer mesh, with the empty bands raised by HSE06's shift. Tauc's line is fitted where α is 30,000 to 200,000 per cm, and no gap is given where it ends well below the cells' lowest transitions. The index is at 633 nm, from ε∞ in a finite field, with that spectrum's dispersion.", "check_against_measurements": {"summary": "Against measurements on dense films and bulk glasses of oxides and oxynitrides, this method's mean error, and its root-mean-square error in a change, were: density 1% low and 5% (45 cases); Young's modulus 18% low and 21% (29 cases); index 1% high and 3% (34 cases); dielectric constant κ 3% low and 37% (76 cases); Tauc gap 13% low and 23% (31 cases, and 1 with no value). Over amorphous materials of all sorts, they were 1% high and 2% for 50 bond lengths, and 1% high and 13% for 53 coordination numbers. No formation energy or thermal conductivity was compared.", "properties": {"density": {"bar": "met", "least_change_taken_as_resolved": "12%"}, "Young's modulus": {"bar": "missed, with an error in a change of 21% (23% among films), against a bar of 11% and 64% for predicting no change", "least_change_taken_as_resolved": "26%"}, "refractive index": {"bar": "missed, with an error in a change of 4.1% among films, against a bar of 3.5% and 19% for predicting no change", "least_change_taken_as_resolved": "7%"}, "dielectric constant κ": {"bar": "missed, with an error in a change of 37% (45% among films), against a bar of 15% and 90% for predicting no change", "least_change_taken_as_resolved": "45%"}, "Tauc gap": {"bar": "missed, with an error in a change of 23%, against a bar of 9% and 39% for predicting no change", "least_change_taken_as_resolved": "26%"}, "mean bond length": {"bar": "missed, with an error in a change of 2.7% among films, against a bar of 2% and 22% for predicting no change", "least_change_taken_as_resolved": "4%"}, "mean coordination number": {"bar": "missed, with an error in a change of 13% (15% among films), against a bar of 10% and 69% for predicting no change", "least_change_taken_as_resolved": "17%"}}}, "atoms_in_the_cell": {"Al": 25, "La": 15, "O": 60}, "density_g_per_cm3": 4.632, "youngs_modulus_gpa": 103.64, "mean_coordination": 5.4, "mean_bond_length_angstrom": 2.17, "formation_energy_ev_per_atom": -3.464, "bulk_modulus_gpa": 86.333, "shear_modulus_gpa": 39.864, "failures": [], "structure_from_the_learned_potential": {"cubic_cell_side_angstrom": 11.005, "positions_angstrom": {"Al": [[1.366, 6.787, 9.202], [1.561, 2.631, 9.096], [7.572, 0.389, 0.318], [3.846, 4.59, 9.399], [2.344, 0.004, 8.177], [2.815, 9.854, 5.824], [4.969, 4.397, 1.289], [5.571, 8.405, 5.141], [10.172, 3.781, 7.685], [2.514, 7.556, 4.326], [1.642, 9.854, 10.786], [4.812, 8.535, 2.333], [6.377, 8.359, 10.472], [3.629, 1.826, 6.26], [10.804, 5.289, 4.94], [7.784, 5.948, 0.635], [10.506, 4.656, 10.551], [5.163, 0.047, 4.24], [2.035, 5.003, 6.919], [9.878, 7.349, 2.792], [6.545, 2.504, 2.758], [1.145, 9.53, 2.734], [5.094, 4.514, 6.547], [1.265, 2.79, 1.03], [10.354, 0.287, 1.307]], "La": [[0.239, 1.377, 5.1], [9.499, 3.418, 2.489], [4.156, 7.43, 7.772], [7.881, 6.466, 7.743], [7.44, 6.044, 4.18], [9.647, 0.375, 8.306], [2.103, 6.601, 1.083], [2.714, 3.879, 3.799], [10.583, 8.496, 6.14], [3.849, 0.931, 0.922], [7.218, 2.98, 9.846], [7.577, 2.554, 5.855], [5.528, 10.882, 8.501], [9.625, 8.43, 10.561], [8.368, 10.506, 3.891]], "O": [[11.004, 3.538, 9.26], [10.742, 1.955, 1.092], [6.212, 7.333, 6.303], [1.731, 6.714, 7.513], [7.159, 1.422, 7.878], [5.693, 8.542, 8.888], [7.442, 6.917, 10.209], [0.952, 1.122, 8.507], [2.85, 10.695, 9.89], [8.858, 4.591, 0.174], [3.28, 7.698, 2.78], [4.858, 3.871, 10.62], [1.359, 10.394, 6.699], [7.511, 9.711, 10.496], [5.011, 2.843, 6.019], [6.457, 5.293, 1.52], [3.491, 5.092, 1.879], [9.454, 6.207, 5.92], [3.681, 0.335, 5.18], [6.116, 10.03, 5.309], [10.964, 10.4, 10.892], [8.718, 10.693, 1.529], [0.271, 3.716, 4.113], [6.378, 1.251, 3.978], [3.566, 9.706, 7.486], [3.559, 5.251, 5.996], [8.643, 1.229, 10.148], [9.255, 8.325, 4.09], [9.599, 10.554, 5.933], [4.928, 2.916, 2.278], [5.178, 8.225, 0.691], [9.815, 5.706, 3.414], [9.175, 1.701, 4.117], [5.098, 5.083, 8.23], [2.551, 3.926, 8.308], [0.348, 4.593, 6.627], [4.787, 10.286, 2.716], [5.936, 7.844, 3.536], [6.754, 4.817, 6.061], [1.416, 8.268, 10.113], [0.621, 4.461, 0.927], [8.594, 4.308, 8.234], [1.669, 9.154, 4.415], [2.291, 2.493, 10.666], [8.729, 7.166, 1.485], [7.463, 2.044, 1.351], [3.771, 8.273, 5.397], [7.418, 3.767, 3.636], [2.905, 6.054, 9.852], [9.496, 8.51, 8.218], [10.864, 6.226, 9.889], [2.232, 9.968, 1.425], [2.231, 2.19, 2.344], [0.347, 8.031, 2.121], [2.222, 2.623, 5.685], [9.844, 2.273, 6.868], [5.866, 0.815, 10.658], [1.351, 6.28, 4.608], [10.984, 10.802, 2.916], [3.597, 1.271, 7.891]]}}, "structure_relaxed_by_dft": {"cubic_cell_side_angstrom": 11.005, "positions_angstrom": {"Al": [[1.358, 6.793, 9.198], [1.558, 2.636, 9.106], [7.565, 0.373, 0.323], [3.856, 4.588, 9.396], [2.355, 0.006, 8.184], [2.814, 9.857, 5.818], [4.967, 4.395, 1.289], [5.57, 8.405, 5.128], [10.162, 3.792, 7.69], [2.52, 7.552, 4.324], [1.651, 9.858, 10.795], [4.811, 8.542, 2.314], [6.38, 8.34, 10.453], [3.632, 1.832, 6.262], [10.805, 5.301, 4.946], [7.793, 5.944, 0.633], [10.509, 4.661, 10.56], [5.163, 0.052, 4.242], [2.033, 4.978, 6.914], [9.886, 7.351, 2.788], [6.546, 2.5, 2.763], [1.149, 9.529, 2.741], [5.099, 4.523, 6.539], [1.257, 2.79, 1.044], [10.345, 0.285, 1.315]], "La": [[0.238, 1.381, 5.106], [9.498, 3.428, 2.492], [4.138, 7.426, 7.758], [7.849, 6.471, 7.746], [7.439, 6.054, 4.18], [9.635, 0.364, 8.295], [2.107, 6.607, 1.071], [2.711, 3.877, 3.802], [10.584, 8.49, 6.153], [3.844, 0.939, 0.925], [7.219, 2.966, 9.873], [7.572, 2.552, 5.861], [5.549, 10.857, 8.504], [9.631, 8.441, 10.566], [8.37, 10.5, 3.909]], "O": [[0.0, 3.553, 9.26], [10.733, 1.956, 1.109], [6.209, 7.304, 6.263], [1.72, 6.704, 7.509], [7.163, 1.391, 7.865], [5.738, 8.499, 8.844], [7.457, 6.907, 10.204], [0.96, 1.126, 8.508], [2.859, 10.703, 9.899], [8.86, 4.579, 0.18], [3.277, 7.713, 2.772], [4.865, 3.862, 10.616], [1.363, 10.409, 6.695], [7.498, 9.707, 10.485], [5.004, 2.855, 6.002], [6.457, 5.294, 1.506], [3.494, 5.101, 1.888], [9.459, 6.216, 5.94], [3.673, 0.342, 5.173], [6.104, 10.033, 5.322], [10.969, 10.399, 10.904], [8.712, 10.675, 1.535], [0.263, 3.723, 4.114], [6.385, 1.251, 3.987], [3.557, 9.692, 7.487], [3.562, 5.265, 5.993], [8.639, 1.214, 10.153], [9.271, 8.332, 4.087], [9.59, 10.554, 5.941], [4.928, 2.918, 2.283], [5.167, 8.229, 0.665], [9.802, 5.714, 3.429], [9.171, 1.701, 4.108], [5.107, 5.084, 8.226], [2.561, 3.919, 8.312], [0.338, 4.593, 6.627], [4.8, 10.295, 2.709], [5.947, 7.864, 3.515], [6.763, 4.811, 6.056], [1.424, 8.276, 10.106], [0.62, 4.464, 0.942], [8.579, 4.311, 8.244], [1.67, 9.15, 4.423], [2.284, 2.494, 10.679], [8.741, 7.16, 1.479], [7.456, 2.024, 1.353], [3.775, 8.281, 5.387], [7.417, 3.777, 3.624], [2.906, 6.05, 9.844], [9.51, 8.561, 8.231], [10.866, 6.24, 9.919], [2.237, 9.979, 1.435], [2.221, 2.19, 2.363], [0.353, 8.032, 2.113], [2.217, 2.65, 5.722], [9.84, 2.284, 6.865], [5.865, 0.807, 10.656], [1.344, 6.286, 4.604], [10.984, 10.801, 2.924], [3.622, 1.256, 7.885]]}}, "run_times": ["melt and quench on the learned potential PET-MAD-S 1.6 (with VASP's single points, to correct its pressure), 6 runs (100 atoms): 4,019 to 7,472 s each on 4 vCPUs (AMD EPYC, Intel Xeon).", "r²SCAN+rVV10 relaxation in VASP, 6 runs (100 atoms): 420 to 933 s each on 16 vCPUs (AMD EPYC, Intel Xeon).", "r²SCAN response to a field in VASP, 4 runs (100 atoms): 1,491 to 2,165 s each on 16 vCPUs (AMD EPYC, Intel Xeon).", "r²SCAN+rVV10 force constants in VASP, 4 runs (100 atoms): 587 to 1,131 s each on 16 vCPUs (AMD EPYC, Intel Xeon).", "r²SCAN+rVV10 elastic constants in VASP, 6 runs (100 atoms): 1,031 to 2,334 s each on 16 vCPUs (AMD EPYC, Intel Xeon).", "HSE06 levels in VASP, 4 runs (100 atoms): 151 to 404 s each on 16 vCPUs (AMD EPYC, Intel Xeon).", "r²SCAN optical spectrum in VASP, 4 runs (100 atoms): 725 to 1,107 s each on 16 vCPUs (AMD EPYC)."]}